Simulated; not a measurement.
{"formula": "YbSn", "space_group": "P4/mmm", "property": "surface energy and work function", "of": {"face": "(0 0 1)", "termination": "half a plane of Yb, with Sn at 2.20 Å beneath it as cut"}, "method": {"name": "r²SCAN on a slab", "program": "dft", "known_error": "In our r²SCAN tests, work functions were 0.2 eV too low on average and up to 0.7 (37 faces of 16 crystals), and five elements' mean surface energies within 21% of measurement; compounds' are untested."}, "notes": ["The surface stress is rough: in our test on one face of a metal, it went from 0.8 to 1.9 N/m with the mesh and the thickness.", "The cut leaves half of one plane on each side, and a face that ends in a whole plane can have very different values.", "The cut breaks 33.4 Yb–Sn (3.29 Å) and 8.3 Yb–Yb (3.46 Å) bonds per nm², for the two new faces together.", "The slab is bare and stoichiometric. A learned potential (PET-OMat) chose its cut and starting positions, from which r²SCAN relaxed it. A reconstruction may have been missed, and no other thickness was tried.", "The values leave out spin–orbit coupling.", "The remaining notes are on the crystal's structure and ground state.", "A real form can lie above another if it is made at high pressure or temperature. DFT can also misrank two forms, as r²SCAN puts rutile above anatase, and hcp Co above bcc.", "r²SCAN binds trivalent Yb too weakly, by about 0.6 eV for each Yb atom beyond its usual error, and divalent YbCl₂ by 0.4, in our tests against measurement. It also puts Yb's filled 4f levels too high, which narrows the gap of a compound of divalent Yb or closes it."], "caution": "The crystal's structure or ground state is in some doubt; see the notes after the results.", "structure": {"cell": {"a": 3.461, "c": 4.408}, "sites": [["Yb", "1a", 0, 0, 0], ["Sn", "1d", 0.5, 0.5, 0.5]], "relaxed_in": "r²SCAN", "starting_structure": "a measured one from the Crystallography Open Database", "slab": {"atoms": 16, "thickness_A": 17.6, "surface_cell": {"a": 3.46, "b": 6.92, "gamma": 90.0}}}, "values": {"surface_energy_J_per_m2": 1.11, "work_function_eV": 2.61, "tensile_surface_stress_averaged_over_directions_N_per_m": -0.7, "outer_atoms_move_out_from_slab_middle_A": {"Yb": -0.56}}, "ground_state": {"method": "r²SCAN", "program": "dft", "energy_above_hull_meV_per_atom": 13, "magnetic_order": "none"}, "notes_on_the_results": {"notes": ["Another cut of this face gives 1.44 J/m², as the mean of its two sides.", "The remaining notes are on the crystal's structure and ground state.", "The crystal lies 13 meV per atom above another structure of this formula, one built by analogy with a form of CaSn, in space group Cmcm.", "Spin–orbit coupling takes the ground state's density of states at the Fermi level from 0.61 to 0.91 per eV per atom. So large a change may come from a sharp peak, and is then unreliable."]}, "run_times": {"this_property": ["The learned potential PET-OMat, first guess at the structure, which DFT may not use (2 atoms): 9 s on 4 vCPUs (AMD EPYC).", "The learned potential PET-OMat, screening and relaxations of candidate slabs, 3 runs (at most 112 atoms): from 23 s (1 face) to 77 s (12 faces) on 16 vCPUs (AMD EPYC), summing to 2.1 min.", "r²SCAN relaxation in a fixed cell, 3 runs (cell with vacuum): from 27 s (12 atoms, 77 k-points, 6 steps) to 56 s (16 atoms, 66 k-points, 5 steps) on 16 vCPUs (Intel Xeon), summing to 2.2 min.", "r²SCAN relaxation in a fixed cell (8 atoms, 121 k-points, cell with vacuum, 3 steps): 31 s on 4 vCPUs (Intel Xeon).", "r²SCAN single point, 3 runs (cell with vacuum): from 40 s (12 atoms, 160 k-points) to 65 s (20 atoms, 100 k-points) on 16 vCPUs (Intel Xeon), summing to 2.4 min.", "r²SCAN single point, 5 runs: from 13 s (2 atoms, 3,840 k-points) to 84 s (8 atoms, 256 k-points, cell with vacuum) on 4 vCPUs (Intel Xeon), summing to 3.7 min.", "Together these used 2.1 vCPU-hours.", "These runs were for 4 cuts of its faces together."]}}